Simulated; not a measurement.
{"formula": "La3Ag2Zn2Si4", "space_group": "Immm", "property": "Bader charges", "method": {"name": "r²SCAN, with Bader's analysis of the density", "program": "our DFT code", "known_error": "In our tests on over 100 crystals, our DFT code's and VASP's mean charges of an element differed by 0.01 e in the median, and by about 0.3 e at most, in perchlorates, where our DFT code's match a calculation with all the electrons."}, "notes": ["Sites are numbered by element in the order of the structure's list, and are given only where an element's atoms differ by 0.05 e or more.", "A Bader charge is not an oxidation state: in a salt it's usually smaller, and in an alloy it also counts how the atoms share the space.", "Our own script averages the atoms' charges, and gives any maximum of the density on a bond between two like atoms of a non-metal or metalloid to those atoms.", "Electrons between the atoms, as in an electride, count as an atom's unless the density has a maximum there."], "structure": {"cell": {"a": 4.268, "b": 4.345, "c": 25.279}, "sites": [["La", "2a", 0, 0, 0], ["La", "4j", 0.5, 0, 0.351], ["Ag", "4j", 0.5, 0, 0.0962], ["Zn", "4i", 0, 0, 0.2501], ["Si", "4i", 0, 0, 0.4528], ["Si", "4j", 0.5, 0, 0.1952]], "relaxed_in": "r²SCAN", "starting_structure": "a calculated one from the Open Quantum Materials Database"}, "values": {"mean_charges_e": {"La": 1.53, "Ag": -0.82, "Zn": 0.01, "Si": -0.75}, "charges_of_unlike_sites_e": {"Si1": -0.72, "Si2": -0.77}, "mean_basin_volumes_Å3": {"La": 22.6, "Ag": 23.5, "Zn": 15.6, "Si": 22.1}}, "ground_state": {"method": "r²SCAN", "program": "our DFT code", "energy_above_hull_meV_per_atom": 46, "magnetic_order": "none"}, "run_times": {"this_property": ["Our DFT code, r²SCAN single point with Bader charges (11 atoms, 400 k-points): 75 s on 4 vCPUs (Intel Xeon)."]}}